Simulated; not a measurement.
{"formula": "Dy3Ni6Ga2", "space_group": "Im-3m", "property": "phonon spectrum", "method": {"name": "harmonic phonons by finite displacements in r²SCAN", "program": "Our DFT code for the forces and phonopy 4.13 for the interpolation, with our own scripts for the force constants and sums", "known_error": "In our tests on crystals that r²SCAN makes metals without moments, the entropy at 298 K was typically 2% from the measured one and at worst 13% too low (13 crystals), the highest optical frequency at Γ, without any longitudinal shift, typically 4% and at worst 14% (14), and the zone's boundary wasn't tested."}, "notes": ["The force constants are from frozen waves at 3 distinct wavevectors, on a superlattice that is at least 15 Å across.", "The electrons are smeared by 0.15 eV, which weakens any anomaly that comes from the Fermi surface.", "The sums over the modes are given whether or not the crystal survives to each temperature, and leave out anharmonicity, thermal expansion and the electrons' part.", "The sums also lack the part of the 4f electrons that are held in the core.", "The k-points can move a metal's low modes far: in our tests a denser mesh raised one by half in one metal, and made a large imaginary one real in another.", "An instability that the Fermi surface causes between the calculated wavevectors could be missed, as could a weak one to a uniform strain.", "The Debye temperature is that of a Debye spectrum with the same mean frequency, and can lie far from the usual one, which rests on the sound waves.", "The dispersion's lines are in the reciprocal axes of the conventional cell, and run from Γ up to the wave that doubles the primitive cell. A point with * is interpolated, which is least sure for the lowest branches, and can make a real mode imaginary.", "Our tests of these vibrations against measurement had no crystal with a partly filled 4f shell in the core.", "The remaining notes are on the crystal's structure and ground state.", "Dy is calculated as trivalent, with its 4f electrons held in the core, so their moment and levels are left out. Its PAW file is pslibrary's, regenerated with an added f projector that was set by agreement with VASP."], "structure": {"cell": {"a": 8.816}, "sites": [["Dy", "12e", 0.2928, 0, 0], ["Ni", "24h", 0, 0.3359, 0.3359], ["Ga", "8c", 0.25, 0.25, 0.25]], "relaxed_in": "r²SCAN", "starting_structure": "a calculated one from the Materials Project"}, "values": {"has_imaginary_modes": false, "highest_frequency_cm-1": 268, "optical_frequencies_at_gamma_cm-1": [42, 84, 84, 87, 87, 87, 97, 97, 97, 98, 98, 98, 100, 100, 100, 106, 106, 106, 106, 114, 124, 124, 124, 139, 139, 139, 139, 139, 151, 151, 151, 154, 154, 154, 155, 155, 155, 164, 166, 166, 170, 170, 170, 186, 193, 193, 194, 194, 194, 206, 206, 206, 216, 216, 216, 223, 223, 223, 256, 256, 256, 265, 265], "frequencies_at_zone_boundary_cm-1": {"N": [49, 59, 64, 70, 79, 83, 86, 88, 89, 90, 94, 94, 95, 96, 98, 101, 102, 102, 104, 105, 111, 120, 120, 125, 130, 130, 131, 136, 145, 146, 146, 146, 148, 148, 150, 154, 154, 157, 157, 158, 158, 164, 165, 165, 167, 169, 175, 175, 176, 188, 192, 192, 199, 201, 203, 203, 214, 216, 231, 237, 248, 253, 253, 255, 260, 264], "H": [75, 84, 84, 84, 85, 85, 85, 86, 86, 86, 87, 87, 92, 92, 92, 109, 109, 109, 122, 122, 122, 122, 122, 122, 124, 133, 133, 134, 134, 134, 138, 138, 138, 147, 147, 147, 151, 151, 151, 151, 151, 167, 167, 167, 171, 174, 174, 174, 180, 180, 180, 191, 191, 207, 216, 216, 222, 222, 222, 228, 238, 238, 238, 268, 268, 268]}, "dispersion_cm-1": {"(ζ, 0, 0)": {"ζ = 0": [0, 0, 0, 42, 84, 84, 87, 87, 87, 97, 97, 97, 98, 98, 98, 100, 100, 100, 106, 106, 106, 106, 114, 124, 124, 124, 139, 139, 139, 139, 139, 151, 151, 151, 154, 154, 154, 155, 155, 155, 164, 166, 166, 170, 170, 170, 186, 193, 193, 194, 194, 194, 206, 206, 206, 216, 216, 216, 223, 223, 223, 256, 256, 256, 265, 265], "ζ = 1/2*": [49, 49, 73, 77, 82, 82, 86, 86, 91, 92, 94, 94, 94, 97, 97, 97, 99, 102, 102, 114, 114, 114, 120, 125, 125, 126, 126, 136, 140, 140, 146, 146, 149, 150, 150, 151, 153, 153, 155, 159, 159, 165, 166, 166, 168, 171, 174, 183, 183, 189, 191, 191, 198, 200, 204, 216, 216, 219, 220, 236, 236, 246, 255, 262, 262, 266], "ζ = 1": [75, 84, 84, 84, 85, 85, 85, 86, 86, 86, 87, 87, 92, 92, 92, 109, 109, 109, 122, 122, 122, 122, 122, 122, 124, 133, 133, 134, 134, 134, 138, 138, 138, 147, 147, 147, 151, 151, 151, 151, 151, 167, 167, 167, 171, 174, 174, 174, 180, 180, 180, 191, 191, 207, 216, 216, 222, 222, 222, 228, 238, 238, 238, 268, 268, 268]}, "(ζ, ζ, 0)": {"ζ = 0": [0, 0, 0, 42, 84, 84, 87, 87, 87, 97, 97, 97, 98, 98, 98, 100, 100, 100, 106, 106, 106, 106, 114, 124, 124, 124, 139, 139, 139, 139, 139, 151, 151, 151, 154, 154, 154, 155, 155, 155, 164, 166, 166, 170, 170, 170, 186, 193, 193, 194, 194, 194, 206, 206, 206, 216, 216, 216, 223, 223, 223, 256, 256, 256, 265, 265], "ζ = 1/4*": [28, 35, 58, 61, 78, 81, 86, 87, 91, 93, 93, 97, 97, 99, 100, 100, 102, 102, 103, 104, 107, 114, 118, 124, 124, 126, 131, 134, 142, 145, 148, 149, 149, 150, 151, 152, 153, 154, 156, 157, 162, 164, 167, 168, 169, 172, 180, 183, 186, 188, 197, 199, 200, 201, 203, 206, 212, 216, 227, 233, 237, 255, 256, 259, 261, 264], "ζ = 1/2": [49, 59, 64, 70, 79, 83, 86, 88, 89, 90, 94, 94, 95, 96, 98, 101, 102, 102, 104, 105, 111, 120, 120, 125, 130, 130, 131, 136, 145, 146, 146, 146, 148, 148, 150, 154, 154, 157, 157, 158, 158, 164, 165, 165, 167, 169, 175, 175, 176, 188, 192, 192, 199, 201, 203, 203, 214, 216, 231, 237, 248, 253, 253, 255, 260, 264]}, "(ζ, ζ, ζ)": {"ζ = 0": [0, 0, 0, 42, 84, 84, 87, 87, 87, 97, 97, 97, 98, 98, 98, 100, 100, 100, 106, 106, 106, 106, 114, 124, 124, 124, 139, 139, 139, 139, 139, 151, 151, 151, 154, 154, 154, 155, 155, 155, 164, 166, 166, 170, 170, 170, 186, 193, 193, 194, 194, 194, 206, 206, 206, 216, 216, 216, 223, 223, 223, 256, 256, 256, 265, 265], "ζ = 1/2*": [68, 68, 68, 68, 68, 71, 71, 71, 94, 94, 94, 98, 98, 98, 104, 106, 106, 106, 106, 106, 106, 114, 126, 126, 126, 131, 131, 143, 143, 143, 148, 148, 149, 149, 149, 155, 158, 158, 158, 160, 160, 160, 162, 162, 162, 174, 175, 175, 176, 176, 176, 201, 201, 201, 203, 203, 203, 210, 248, 248, 248, 253, 253, 255, 255, 255], "ζ = 1": [75, 84, 84, 84, 85, 85, 85, 86, 86, 86, 87, 87, 92, 92, 92, 109, 109, 109, 122, 122, 122, 122, 122, 122, 124, 133, 133, 134, 134, 134, 138, 138, 138, 147, 147, 147, 151, 151, 151, 151, 151, 167, 167, 167, 171, 174, 174, 174, 180, 180, 180, 191, 191, 207, 216, 216, 222, 222, 222, 228, 238, 238, 238, 268, 268, 268]}}, "density_of_states": {"bin_width_cm-1": 20, "percent_of_modes": [0, 1, 2, 5, 15, 10, 10, 18, 12, 7, 8, 4, 6, 3]}, "mean_frequency_cm-1": 150, "mean_frequency_by_element_cm-1": {"Dy": 104, "Ni": 166, "Ga": 169}, "debye_temperature_of_the_mean_frequency_K": 287, "widest_gap_cm-1": 0, "zero_point_energy_meV_per_atom": 27.8, "vibrational_free_energy_meV_per_atom": {"50 K": 27, "100 K": 23, "200 K": 3, "298 K": -29, "600 K": -169, "1000 K": -416}, "vibrational_entropy_J_per_K_mol_atoms": {"50 K": 3.5, "100 K": 12.3, "200 K": 26.2, "298 K": 35.5, "600 K": 52.5, "1000 K": 65.1}, "isochoric_heat_capacity_J_per_K_mol_atoms": {"50 K": 8.0, "100 K": 17.1, "200 K": 22.5, "298 K": 23.8, "600 K": 24.6, "1000 K": 24.8}, "isochoric_specific_heat_at_298_K_J_per_g_K": 0.267, "mean_on_site_force_constant_N_per_m": {"Dy": 114, "Ni": 104, "Ga": 131}, "rms_displacement_along_one_axis_at_298_K_Å": {"Dy": 0.076, "Ni": 0.085, "Ga": 0.08}, "rms_displacement_along_one_axis_at_0_K_Å": {"Dy": 0.033, "Ni": 0.044, "Ga": 0.041}}, "ground_state": {"method": "r²SCAN", "program": "our DFT code", "energy_above_hull_meV_per_atom": 0, "magnetic_order_without_4f_moments": "none"}, "notes_on_the_results": {"notes": ["The zone's boundary is listed only where a wave doubles the cell. The softest mode there has 52% of its kinetic energy on Dy, 37% on Ni and 10% on Ga, and moves the atoms mostly across the wavevector.", "The spectrum has no gap wider than 6 cm⁻¹."]}, "run_times": {"this_property": ["Our DFT code, r²SCAN single point (22 atoms, 256 k-points): 62 s on 4 vCPUs (Intel Xeon).", "Our DFT code, r²SCAN single point, 19 runs: from 54 s (22 atoms, 256 k-points) to 12 min (44 atoms, 128 k-points) on 16 vCPUs, summing to 1.9 h.", "phonopy, phonon spectrum and thermal properties from given force constants (22 atoms): 1 s on 4 vCPUs (AMD EPYC).", "phonopy, phonon density of states from given force constants (22 atoms): 2 s on 4 vCPUs (AMD EPYC).", "phonopy, phonon dispersion from given force constants (22 atoms): 1 s on 4 vCPUs (AMD EPYC).", "Together these used 30 vCPU-hours."]}}